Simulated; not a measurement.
{"fragment": "Rh(acac)3", "formula": "RhC15H21O6", "covered_by": "Zn*, 25 in the cell, or 15.9 a nm²", "abbreviations": {"acac": "acetylacetonate, C5H7O2"}, "face": "Rh(111)", "about": "Part of a network of reactions for the thermal atomic layer deposition of Rh on itself. The slab was cut from the crystal at rev-vdW-DF2's lattice (a = 3.811 Å), and is 6.6 Å thick, with its lowest 50% of atoms held. In rev-vdW-DF2's tests of this slab with Cl, CO and an adatom, a finer k-mesh than the energies' moved an energy of adsorption by up to 0.01 eV (0.6%), a wider cell (where the site was the same) by 0.04 eV (2.1%), and more held layers by 0.06 eV (3.0%), where the percentages are of those energies' mean size. The clean slab has no moment in rev-vdW-DF2, but r²SCAN+rVV10 has a magnetic state that is 3 meV an atom lower, which isn't used.", "method": "Plane-wave PAW DFT in our DFT code. rev-vdW-DF2 made the structures and vibrations, from starts that learned potentials proposed, and r²SCAN+rVV10, optB88-vdW and RPBE are single points on those structures. optB88-vdW is close kin to rev-vdW-DF2, so their agreement shows little. RPBE has no dispersion, so it binds large fragments too weakly, to the slab and to each other. A star marks what is adsorbed. Energies are electronic, with no zero-point energy unless they say so. PET-MAD ran with D3 dispersion. The slab is Rh100, with its lowest 50 atoms held, in a cell of 1.57 nm² by 32.5 Å, with a dipole correction. Its k-mesh is 2×2 shifted for structures and 3×3 for energies, which are extrapolated from a Gaussian smearing of 0.2 eV. Each energy had a search for lower electronic states. rev-vdW-DF2's also tested for a magnet, and the other methods have spin only where it found one. In a bond or a structure the slab's atoms are marked (s) and the layer's (l), and z is from the slab's highest atom under the layer alone. Atoms count as bonded within 1.22 times the sum of their covalent radii plus 0.1 Å, and hollows of different stacking aren't told apart. Wavenumbers are with the slab held still, so by the reduced mass the stretch of a bond to one of its atoms is too low, by up to about half where that atom is much the lighter. The layer is held still too, so the stretch of a heavy atom's bond to one of its light atoms can be several times too low. The layer serves as the surface. Its atoms stay near their places in the lowest arrangement found in which all touch the slab, and none of the slab's moves by over about 1.8 Å. Each energy is taken against that layer alone. Whatever the equation names is added to the whole layer. Whether such a layer would form, or last at a process's temperature, isn't tested here.", "the_layer_alone_in_rev-vdW-DF2": {"copies_by_their_bonds": {"Zn to 3 Rh": 25}, "contacts_of_bonding_length_between_copies": {"Zn–Zn": 75}}, "known_errors": ["Against 9 binding energies of H, O and small molecules on Ru, Rh and Ir, derived from measurements, the mean absolute error was 0.33 eV (29% of the mean size) in rev-vdW-DF2, 0.49 (43%) in r²SCAN+rVV10, 0.33 (29%) in optB88-vdW and 0.29 (25%) in RPBE. In rev-vdW-DF2, all of them were too strong. RPBE's error is mostly that of NH₃ and two alkanes, which it binds too weakly or not at all. In rev-vdW-DF2, 7 differences between them of over 0.2 eV (0.61 on average) were 25% off, and 100% had the right sign. So rev-vdW-DF2 missed our pass mark (0.2 eV and 25%, with differences under 50% off and 85% right in sign). Trends between faces are barely tested. No measured case had a halogen, a precursor or a large ligand, or was on Mo or a compound.", "In all 26 whole reactions that were checked against tabulated enthalpies (of metal halides, carbonyls and RuO₄), all four methods put the way from the gaseous precursor to the film too far uphill, by a mean 1.6 to 1.9 eV a molecule (47% to 57% of the mean size). Their spread doesn't show this error, and how it's shared among the steps is unknown.", "That check is of clean faces. Among spectators only two values were checked, water's binding among O on Ru and CO's barrier to burning among O on Rh (with 0.44 of a layer, against the measured 0.5), and the mean absolute error was 0.18 eV (20% of the mean size) in rev-vdW-DF2, 0.33 (37%) in r²SCAN+rVV10, 0.18 (21%) in optB88-vdW and 0.27 (30%) in RPBE. These are too few for a pass.", "A lower arrangement may exist. A fragment that is no step's reactant has seldom had such a start.", "Of 161 random states and tops on covered faces, a search twice as long from another seed found one lower by over 0.1 eV for 29 (18%), by 1.12 eV at most, and only a higher one for 25. It found one for 1 of the 2 that had none.", "In 14 random cases with no spin in the narrower cells, VASP's r²SCAN+rVV10 gave the saddles' heights over their two ends within 0.008 eV of this program's on average (1.0% of their mean size), and 0.04 eV at worst."], "search": "The learned potential PET-MAD relaxed 112 starts, and then 96 changes to the lowest. The starts brought the free molecule down onto the layer, so a lower form may lie behind a barrier. Another learned potential relaxed the lowest again, with more starts. DFT relaxed 4 of the proposed structures.", "reaction": "Rh(acac)3(g) → Rh(acac)3*", "its_energy_eV": {"covered": {"rev-vdW-DF2": -0.5, "r²SCAN+rVV10": -0.66, "optB88-vdW": -0.71, "RPBE": 0.29, "range": "1.00 eV, 185% of their mean size (0.21 eV without RPBE)", "signs": "differ, but only by RPBE's"}, "clean": {"rev-vdW-DF2": -2.44, "r²SCAN+rVV10": -3.27, "optB88-vdW": -2.52, "RPBE": 1.55}}, "rise_from_the_clean_face_eV": {"rev-vdW-DF2": 1.94, "r²SCAN+rVV10": 2.62, "optB88-vdW": 1.81, "RPBE": -1.26, "range": "3.88 eV, 203% of their mean size (0.81 eV without RPBE)", "signs": "differ, but only by RPBE's"}, "in_rev-vdW-DF2": {"bonded": "no bond to the slab", "bonded_on_the_clean_face": "C to 1 Rh (×5); O to 1 Rh (×3)", "bonds_to_the_slab_Å": "none, and the nearest contact is 2.96 Å", "own_bonds_Å": {"C2–C6": 1.51, "Rh1–O7": 2.01, "C6–O7": 1.28, "C6–C8": 1.41, "C8–C10": 1.41, "C10–C11": 1.51, "Rh1–O15": 2.0, "C10–O15": 1.28, "C16–C20": 1.51, "Rh1–O21": 2.01, "C20–O21": 1.28, "C20–C22": 1.41, "C22–C24": 1.4, "C24–C25": 1.51, "Rh1–O29": 2.0, "C24–O29": 1.28, "C30–C34": 1.51, "Rh1–O35": 2.0, "C34–O35": 1.28, "C34–C36": 1.4, "C36–C38": 1.41, "C38–C39": 1.51, "Rh1–O43": 2.0, "C38–O43": 1.28}, "bader_charge_e": -0.08, "bader_charges_e": {"Rh1": 1.44, "C2": 0.01, "C6": 0.75, "O7": -1.05, "C8": -0.07, "C10": 0.75, "C11": 0.01, "O15": -1.05, "C16": 0.01, "C20": 0.75, "O21": -1.05, "C22": -0.06, "C24": 0.75, "C25": 0.02, "O29": -1.05, "C30": 0.02, "C34": 0.75, "O35": -1.05, "C36": -0.06, "C38": 0.75, "C39": 0.02, "O43": -1.05}, "work_function_eV": {"the_layer_alone": 4.65, "with_it": 4.35}, "wavenumbers_cm-1": "9i 6 13 21 21 25 35 47 55 60 64 73 76 79 82 86 96 107 167 171 180 188 190 194 209 219 226 247 255 256 262 266 274 338 342 344 426 428 432 455 456 460 538 542 543 628 631 645 652 655 662 681 682 688 759 765 768 921 924 925 938 940 941 998 1003 1004 1007 1010 1013 1013 1014 1016 1017 1017 1018 1191 1193 1196 1250 1254 1255 1335 1339 1341 1346 1347 1348 1398 1402 1409 1411 1412 1414 1419 1421 1421 1422 1424 1428 1450 1460 1463 1500 1510 1513 1532 1540 1550 2924 2942 2943 2955 2957 2958 2995 2999 3002 3012 3013 3014 3030 3031 3043 3052 3053 3054 3093 3108 3111", "structure_Å": "Rh1 0.00 0.00 8.11; C2 0.80 3.53 5.86; H3 1.09 4.15 6.71; H4 1.73 3.23 5.35; H5 0.18 4.12 5.17; C6 0.08 2.30 6.36; O7 0.79 1.56 7.13; C8 -1.25 2.07 5.97; H9 -1.70 2.81 5.32; C10 -2.07 0.99 6.35; C11 -3.48 0.91 5.84; H12 -4.18 0.95 6.69; H13 -3.65 -0.05 5.32; H14 -3.72 1.74 5.15; O15 -1.75 0.02 7.12; C16 1.53 -3.24 5.80; H17 0.93 -3.21 4.87; H18 1.70 -4.29 6.06; H19 2.49 -2.75 5.57; C20 0.80 -2.49 6.88; O21 0.82 -1.22 6.74; C22 0.18 -3.22 7.91; H23 0.26 -4.30 7.85; C24 -0.56 -2.70 8.99; C25 -1.20 -3.64 9.97; H26 -0.98 -4.69 9.74; H27 -0.84 -3.42 10.99; H28 -2.28 -3.49 9.97; O29 -0.76 -1.46 9.25; C30 -1.02 2.74 11.21; H31 -1.94 2.25 11.57; H32 -1.33 3.58 10.57; H33 -0.45 3.12 12.06; C34 -0.22 1.76 10.39; O35 -0.85 1.31 9.37; C36 1.08 1.42 10.78; H37 1.45 1.91 11.68; C38 1.96 0.53 10.15; C39 3.34 0.30 10.74; H40 3.49 0.87 11.66; H41 4.10 0.60 10.00; H42 3.48 -0.77 10.94; O43 1.74 -0.15 9.09"}, "notes": ["Rh(acac)3* is bound differently on the clean face (C to 1 Rh (×5); O to 1 Rh (×3)), so the two faces' values are of unlike states."], "run_times": ["a search for a fragment's layers with the learned potential PET-MAD (133 atoms): 1,267 s on 16 vCPUs (AMD EPYC).", "anneals by molecular dynamics, and relaxations with a learned potential, and not DFT (125 atoms): 46 s on one shared H100.", "relaxations with a learned potential, and not DFT, 2 runs (125 to 168 atoms): 1 to 21 s each on one shared H100.", "rev-vdW-DF2 relaxation of a slab in our DFT code, 6 runs (125 to 168 atoms): 81 to 1,641 s each on 16 vCPUs (AMD EPYC, Intel Xeon).", "rev-vdW-DF2 single point on a slab in our DFT code, with a search for lower electronic states, 2 runs (125 atoms): 162 to 1,371 s each on 16 vCPUs (Intel Xeon).", "a search for a fragment's poses with the learned potential PET-MAD (168 atoms): 1,834 s on 16 vCPUs (Intel Xeon).", "a run of our DFT code that needed more memory, 2 runs (125 to 168 atoms): 233 to 450 s each on 16 vCPUs (AMD EPYC, Intel Xeon).", "rev-vdW-DF2 single point on a slab in our DFT code, with a search for lower electronic states, 2 runs (125 to 168 atoms): 677 to 790 s each on 32 vCPUs (AMD EPYC, Intel Xeon).", "r²SCAN+rVV10 single point on a slab in our DFT code, with a search for lower electronic states, 2 runs (125 to 168 atoms): 783 to 821 s each on 16 vCPUs (AMD EPYC, Intel Xeon).", "optB88-vdW single point on a slab in our DFT code, with a search for lower electronic states, 2 runs (125 to 168 atoms): 150 to 571 s each on 16 vCPUs (AMD EPYC, Intel Xeon).", "RPBE single point on a slab in our DFT code, with a search for lower electronic states, 2 runs (125 to 168 atoms): 157 to 199 s each on 16 vCPUs (AMD EPYC, Intel Xeon).", "rev-vdW-DF2 force constants of an adsorbate by finite differences in our DFT code, 8 runs (168 atoms): 2,041 to 7,846 s each on 16 vCPUs (AMD EPYC, Intel Xeon)."]}